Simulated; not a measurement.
{"formula": "K3GaF6", "space_group": "R-3", "property": "spin–orbit splittings at the band edges", "method": {"name": "r²SCAN with spin–orbit coupling", "program": "dft", "known_error": "In our tests on 11 semiconductors with no atom heavier than tellurium, r²SCAN's split-off energies were typically 5% under the measured ones (in Carrier and Wei, arXiv:cond-mat/0403409), while its gaps are usually too narrow, and its spin splittings have had only one test against measurement (Sakano et al., arXiv:1205.3005)."}, "notes": ["The bands, and so the gap, were made self-consistent with spin–orbit coupling, with no atom moved.", "The crystal has an inversion, which with time reversal keeps every level twofold, so no band's spins are split.", "Coordinates of k are in the reciprocal axes of the conventional cell.", "The remaining notes are on the crystal's structure and ground state.", "The gap of a halide in r²SCAN is typically 25 to 35% too narrow, by our tests."], "values": {"r²SCAN_gap_without_the_coupling_eV": 7.07, "r²SCAN_gap_with_the_coupling_eV": 7.07, "valence_top_at": "zone-boundary point k = (0.5, 0, 0.5)", "conduction_bottom_at": "Γ", "valence_spin_splitting_meV": 0, "valence_spin_splitting_coefficient_α_eV_Å": 0, "conduction_spin_splitting_meV": 0, "conduction_spin_splitting_coefficient_α_eV_Å": 0}, "structure": {"cell": {"a": 6.229, "c": 14.44}, "sites": [["K", "3a", 0, 0, 0], ["K", "6c", 0, 0, 0.259], ["Ga", "3b", 0, 0, 0.5], ["F", "18f", 0.0606, 0.4516, 0.2426]], "relaxed_in": "r²SCAN", "starting_structure": "a calculated one from the Open Quantum Materials Database"}, "ground_state": {"method": "r²SCAN", "program": "dft", "energy_above_hull_meV_per_atom": 0, "magnetic_order": "none"}, "notes_on_the_results": {"notes": ["Without the coupling, neither edge is a threefold level that lies clear of the other bands, so no split-off energy is given."]}, "run_times": {"this_property": ["r²SCAN+SOC single point with band energies (10 atoms, 4×4×4 k-mesh, with a search for the band edges over many further k-points): 8 s on 16 vCPUs (Intel Xeon)."]}}